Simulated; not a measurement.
{"formula": "CsKRe2O8", "space_group": "R-3m", "property": "band gap", "method": {"name": "HSE06, without phonons or spin–orbit coupling, but for the values that name the coupling", "program": "dft"}, "notes": ["HSE06's band edges were sought on its k-mesh, at points where the ground state's bands lie at or near their edges, and where its own levels pointed to a narrower gap. So a place that symmetry doesn't fix is usually taken from those bands, and is only rough.", "The change that spin–orbit coupling makes to the gap is from HSE06 made self-consistent with it.", "Coordinates of k are in the reciprocal axes of the conventional cell."], "values": {"band_gap_eV": 5.95, "gap_type": "indirect", "valence_top_at": "zone-boundary point k = (0.5, 0, 0.5)", "conduction_bottom_at": "zone-boundary point k = (0, 0.5, 1)", "least_direct_gap_eV": 6.05, "least_direct_gap_at": "near k = (0.17, 0, 1.26)", "band_gap_with_spin_orbit_eV": 5.93, "least_direct_gap_with_spin_orbit_eV": 6.02}, "structure": {"cell": {"a": 6.143, "c": 21.232}, "sites": [["Cs", "3a", 0, 0, 0], ["K", "3b", 0, 0, 0.5], ["Re", "6c", 0, 0, 0.2318], ["O", "6c", 0, 0, 0.1501], ["O", "18h", 0.1532, 0.8468, 0.2588]], "relaxed_in": "r²SCAN", "starting_structure": "a calculated one from the Alexandria database"}, "ground_state": {"method": "r²SCAN", "program": "dft", "energy_above_hull_meV_per_atom": 25, "band_gap_eV": 4.87, "band_gap_with_spin_orbit_eV": 4.84, "magnetic_order": "none"}, "notes_on_the_results": {"notes": ["The remaining notes are on the crystal's structure and ground state.", "The crystal's relaxation began in space group C2/m with 12 atoms in the primitive cell, and ended within 0.03 Å of the higher symmetry of space group R-3m."], "on_the_method": {"known_error": "In our tests on 35 oxides of early transition metals to which it gave over 4 eV, HSE06's gap was always wider than the measured one, mostly an edge of absorption, by 1.0 eV on average."}}, "run_times": {"this_property": ["HSE06 single point with band energies, 2 runs (12 atoms): 9 s (3×3×3 k-mesh, bands at 9 k-points) and 20 s (18 k-points, bands at 3 k-points) on 16 vCPUs.", "HSE06+SOC single point with band energies (12 atoms, 18 k-points, bands at 3 k-points): 2.2 min on 16 vCPUs (Intel Xeon).", "Together these used 44 vCPU-minutes."]}}